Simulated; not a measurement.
{"formula": "CsAuS3", "space_group": "C2/c", "property": "lattice thermal conductivity", "of": {"temperature_K": 300}, "method": {"name": "the phonons' Boltzmann equation with three-phonon, four-phonon and isotope scattering, and wave-like tunnelling between branches, on forces from r²SCAN+rVV10", "program": "The DFT code, phono3py 4.13 and FourPhonon 1.3, with our own scripts for the force constants", "known_error": "In our test of r²SCAN near 300 K on 7 crystals with such strongly damped phonons, it was typically a factor of 1.4 from the measured value, and mostly too low."}, "notes": ["The crystal is taken as perfectly ordered, and any mixing of its elements on one kind of site, as in a solid solution, would usually lower the conductivity, and greatly if their masses differ widely.", "The conductivity is a mean over directions, for the perfect lattice as it is at 0 K, whether or not that survives to this temperature.", "The force constants were fitted to the forces in 142 randomly displaced supercells, with Born charges found by perturbation theory with r²SCAN.", "The strongest bonds set the cubic forces' share, which says little of a loosely held atom.", "The carriers' medians are weighted by the heat that each mode carries, and that of the free path needn't be the product of the other two. These medians follow whichever modes still carry the heat, so more scattering can raise them.", "The carriers' speed along a direction is only its part that way, and the figures that name no direction are of the mean.", "Branches are counted from the lowest at each wavevector.", "The phonons' mesh has 990 wavevectors, and a listed mode's share of the heat is that of all its equivalent wavevectors together. The modes nearest Γ also stand for the longer waves that the mesh misses, so their shares, and those of the lowest frequencies, depend on the mesh. The four-phonon rates are sampled at random, so the lifetime and share of a mode that is scattered mostly that way can be far off.", "Tunnelling between branches is in the conductivity, and is left out of the shares of the heat and of the medians.", "An element's sites are numbered in the order in which the structure lists them.", "Wavevectors q are in the reciprocal axes of the conventional cell. After ≡ comes the shortest equivalent one.", "The values leave out spin–orbit coupling.", "The remaining notes are on the crystal's structure and ground state.", "The gap in r²SCAN+rVV10 is typically 20 to 30% too narrow, by our tests."], "caution": "Some of these results are doubtful; see the notes after them.", "values": {"conductivity_W_per_m_K": 0.78, "conductivity_by_axis_W_per_m_K": {"a": 1.3, "b": 0.43, "c": 0.9}, "principal_conductivities_W_per_m_K": [0.43, 0.51, 1.4], "isotopically_pure_conductivity_W_per_m_K": 0.78, "conductivity_in_100_nm_grains_W_per_m_K": 0.69, "conductivity_by_axis_within_one_100_nm_grain_W_per_m_K": {"a": 1.2, "b": 0.37, "c": 0.8}, "frequency_below_which_heat_is_carried_in_100_nm_grains_cm-1": {"50%": 32, "90%": 109}, "percent_of_heat_by_the_lowest_three_branches_in_100_nm_grains": 54, "lattice_thermal_diffusivity_mm2_per_s": 0.58, "isochoric_heat_capacity_MJ_per_m3_K": 1.35, "heat_carriers": {"median_free_path_nm": 6.2, "median_speed_km_per_s": 1.3, "median_lifetime_ps": 4.8, "percent_of_heat_capacity_that_carries_half_the_heat": 2.7}, "heat_carriers_along_the_best_direction": {"median_speed_km_per_s": 1.2, "median_lifetime_ps": 4.2, "percent_of_heat_capacity_that_carries_half_the_heat": 2.7}, "heat_carriers_along_the_worst_direction": {"median_speed_km_per_s": 1.0, "median_lifetime_ps": 6.9, "percent_of_heat_capacity_that_carries_half_the_heat": 0.44}, "frequency_below_which_heat_is_carried_cm-1": {"50%": 30, "90%": 103}, "percent_of_heat_by_frequency_cm-1": {"0 to 20": 30, "20 to 40": 36, "40 to 60": 12, "60 to 80": 7, "80 to 100": 4, "100 to 120": 2, "120 to 140": 2, "140 to 160": 0, "160 to 180": 1, "180 to 200": 1, "over 200": 4}, "percent_of_heat_by_branch": {"1": 17, "2": 21, "3": 21, "4": 6, "5": 4, "6": 3, "7 to 30": 27}, "modes_that_carry_the_most_heat": [{"branch": 3, "at": "q = (1/11, 0, 0)", "equivalent_wavevectors": 2, "frequency_cm-1": 14, "speed_km_per_s": 2.9, "lifetime_ps": 38, "percent_of_heat": 2.7}, {"branch": 2, "at": "q = (1/11, 1/5, 0)", "equivalent_wavevectors": 4, "frequency_cm-1": 13, "speed_km_per_s": 2.4, "lifetime_ps": 27, "percent_of_heat": 2.1}, {"branch": 3, "at": "q = (0, 0, 1/9)", "equivalent_wavevectors": 2, "frequency_cm-1": 13, "speed_km_per_s": 2.8, "lifetime_ps": 24, "percent_of_heat": 1.6}, {"branch": 2, "at": "q = (0, 1/5, 1/9)", "equivalent_wavevectors": 4, "frequency_cm-1": 12, "speed_km_per_s": 2.6, "lifetime_ps": 16, "percent_of_heat": 1.5}, {"branch": 3, "at": "q = (0, 1/5, 1/9)", "equivalent_wavevectors": 4, "frequency_cm-1": 17, "speed_km_per_s": 2.2, "lifetime_ps": 20, "percent_of_heat": 1.4}, {"branch": 3, "at": "q = (1/11, 1/5, −1/9)", "equivalent_wavevectors": 4, "frequency_cm-1": 22, "speed_km_per_s": 3.3, "lifetime_ps": 8.2, "percent_of_heat": 1.2}, {"branch": 3, "at": "q = (0, 1/5, 0)", "equivalent_wavevectors": 2, "frequency_cm-1": 12, "speed_km_per_s": 2.3, "lifetime_ps": 29, "percent_of_heat": 1.2}, {"branch": 2, "at": "q = (1/11, 1/5, −1/9)", "equivalent_wavevectors": 4, "frequency_cm-1": 13, "speed_km_per_s": 2.1, "lifetime_ps": 19, "percent_of_heat": 1.1}], "heat_capacity_weighted_anharmonic_linewidth_percent_of_frequency": 4.1, "cubic_forces_at_classical_thermal_displacements_percent_of_harmonic": 22, "four_phonon_percent_of_heat_carrying_phonons_scattering": 16, "tunnelling_percent_of_conductivity": 14}, "structure": {"cell": {"a": 6.199, "b": 13.442, "c": 7.346, "beta": 113.18}, "sites": [["Cs", "4e", 0, 0.1466, 0.25], ["Au", "4e", 0, 0.4197, 0.25], ["S", "4e", 0, 0.814, 0.25], ["S", "8f", 0.2289, 0.4072, 0.07]], "relaxed_in": "r²SCAN+rVV10", "starting_structure": "a calculated one, made by putting other elements into a structure from the Materials Project or the Crystallography Open Database and relaxing it with the learned potential PET-OMat"}, "ground_state": {"method": "r²SCAN+rVV10", "program": "dft", "energy_above_hull_meV_per_atom": 0, "magnetic_order": "none"}, "notes_on_the_results": {"notes": ["The direction of the lowest principal value lies along b.", "The conductivity would be 20% higher without four-phonon scattering, and 1% lower in the relaxation-time approximation.", "Our own correction for the longest sound waves, which phono3py's mesh samples poorly, gives 7% of the conductivity.", "The grains' walls are taken to scatter every phonon. The conductivity in grains includes 0.11 W/(m K) of tunnelling, which was calculated again with the walls' scattering added to the modes' widths. The values by axis within one grain include tunnelling.", "Tunnelling isn't calculated again for the mean values without four-phonon scattering and with one isotope of each element, but is held at 0.11 W/(m K).", "By the fitted force constants, the lowest optical mode at Γ is 24 cm⁻¹, with 44% of its kinetic energy on Au, 32% on Cs and 24% on S (17% on S2); and the lowest mode of the waves that double the cell, at the zone-boundary point q = (1, 0, 0) ≡ (0, 1, 0), is 15 cm⁻¹, moving the atoms mostly along c, with 51% of its kinetic energy on Au, 27% on Cs and 21% on S (16% on S2). Under 40 cm⁻¹ the fit can be off by tens of cm⁻¹, and can hide a weak instability. A mode can be low because its atoms are heavy, so these shares needn't show which atom is held most loosely.", "At 300 K its phonons are strongly damped. Heat then also shifts their frequencies, which is left out, and can change the value by a third or more.", "A separate calculation of its harmonic spectrum, by frozen waves, found no imaginary mode at its own wavevectors."]}, "run_times": {"this_property": ["Drawing of randomly displaced supercells: 1 s on 4 vCPUs (AMD EPYC).", "r²SCAN+rVV10 single point, 146 runs: from 7 s (40 atoms, 6 k-points) to 43 s (50 atoms, 18 k-points) on 16 vCPUs (Intel Xeon), summing to 41 min.", "r²SCAN DFPT permittivity and Born charges with their ground state (10 atoms, 48 k-points, further k-points of its own for the field's response): 32 s on 16 vCPUs (Intel Xeon).", "phono3py and FourPhonon, phonon Boltzmann transport with three-phonon scattering and randomly sampled four-phonon processes, after a fit of force constants to given forces (10 atoms, 990 three-phonon q-points): 5.7 min on 16 vCPUs (AMD EPYC).", "Together these used 12 vCPU-hours."]}}